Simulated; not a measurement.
{"formula": "SnAs2Se4", "space_group": "R-3m", "property": "spin–orbit splittings at the band edges", "method": {"name": "r²SCAN with spin–orbit coupling", "program": "dft", "known_error": "In our tests on 11 semiconductors with no atom heavier than tellurium, r²SCAN's split-off energies were typically 5% under the measured ones (in Carrier and Wei, arXiv:cond-mat/0403409), while its gaps are usually too narrow, and its spin splittings have had only one test against measurement (Sakano et al., arXiv:1205.3005)."}, "notes": ["The bands, and so the gap, were made self-consistent with spin–orbit coupling, with no atom moved.", "The crystal has an inversion, which with time reversal keeps every level twofold, so no band's spins are split.", "Coordinates of k are in the reciprocal axes of the conventional cell."], "caution": "The crystal's structure or ground state is in some doubt; see the notes after the results.", "structure": {"cell": {"a": 3.888, "c": 38.449}, "sites": [["Sn", "3a", 0, 0, 0], ["As", "6c", 0, 0, 0.4272], ["Se", "6c", 0, 0, 0.1298], ["Se", "6c", 0, 0, 0.2848]], "relaxed_in": "r²SCAN+rVV10", "starting_structure": "a guess, made by putting other elements into a structure that a learned potential had relaxed, and scaling its cell"}, "values": {"r²SCAN_gap_without_the_coupling_eV": 0.41, "r²SCAN_gap_with_the_coupling_eV": 0.36, "valence_top_at": "near k = (0.18, 0, 0.83)", "conduction_bottom_at": "zone-boundary point k = (0, 0, 1.5)", "valence_spin_splitting_meV": 0, "valence_spin_splitting_coefficient_α_eV_Å": 0, "conduction_spin_splitting_meV": 0, "conduction_spin_splitting_coefficient_α_eV_Å": 0}, "ground_state": {"method": "r²SCAN+rVV10", "program": "dft", "energy_above_hull_meV_per_atom": 80, "magnetic_order": "none"}, "notes_on_the_results": {"notes": ["Without the coupling, the conduction edge at the zone-boundary point k = (0, 0, 1.5) has three levels within 676 meV. With it, the second pair of levels there lies 610 meV higher than the first, and the third 843 meV higher. The closest fit to one threefold level has a split-off energy of 370 meV. That doesn't count as a value, since levels so far apart may be unrelated, and fit by chance.", "Without the coupling, the valence edge isn't a threefold level that lies clear of the other bands, so it gets no split-off energy.", "The remaining notes are on the crystal's structure and ground state.", "In r²SCAN+rVV10, a gap as narrow as this crystal's is often half the real one, or less."]}, "run_times": {"this_property": ["r²SCAN single point, 2 runs (7 atoms): 6 s (64 k-points) and 7 s (256 k-points) on 4 vCPUs (AMD EPYC).", "r²SCAN single point with band energies, 3 runs (7 atoms, 128 k-points): from 8 s (bands at 11 k-points) to 13 s (bands at 89 k-points) on 4 vCPUs (AMD EPYC), summing to 32 s.", "r²SCAN+SOC single point with band energies (7 atoms, 98 k-points, with a search for the band edges over many further k-points): 12 s on 16 vCPUs (AMD EPYC).", "Together these used 6.2 vCPU-minutes."]}}